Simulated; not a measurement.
{"material": "amorphous Ga₀.₈Zn₀.₂O₁.₄ on GaN", "family": "amorphous insulators on GaN and silicon carbide", "design": {"channel": "GaN", "host": "Ga", "guest": "Zn", "share": 0.2, "nitrogen": 0}, "what": "one cell of amorphous Ga₀.₈Zn₀.₂O₁.₄", "formula": "Ga44Zn11O77", "method": "Quenched from the melt with the learned potential PET-MAD, which also gave the vibrations, and relaxed with its cell in r²SCAN (our DFT code). The gap with vibrations is from one snapshot, so its difference from the gap at rest is noisy. A gap is at Γ. It passes over one filled level for every 20 anions, and up to as many empty ones that are spread over fewer than ten atoms. The optical permittivity is from r²SCAN in VASP.", "check_against_measurements": {"summary": "Barriers for holes were compared with 18 photoemission values from three groups, mostly of simple oxides on GaN. A change of insulator within one group's values was 0.63 eV off, against 1.03 eV for predicting no change, but among the metal oxides alone it was hardly better than predicting no change. Barriers for electrons failed the same check (1.6 eV off, no better than no change), and oxynitrides, the interface's own dipole and the other properties are unchecked.", "properties": {"barrier for holes": {"bar": "missed, with an error in a change of 0.63 eV, where 0.5 was allowed and predicting no change gives 1.03", "least_change_taken_as_resolved": "0.65 eV"}}, "failed": {"barrier for electrons": "an error in a change of 1.63 eV, against a bar of 0.50 and 1.60 for predicting no change"}}, "known_limit": "Against 12 measured cases on GaN and SiC, ten of this method's conduction edges were within about 0.8 eV, as often high as low. MgO's was about 3 eV too low, and that of an oxide of Al and Ti 1.5 eV too high. So a change in the barrier for electrons between insulators was no better than predicting none.", "caveats": ["By our own rule, a cell is partly crystallised if its cations' strongest Bragg peak is over half a perfect crystal's. Glassy ones have 0.15 to 0.4 of it, and some lie between.", "The hybrid's gaps of these glasses can miss those of real films by about 2 eV either way. Silica's is 9.9 eV against a measured 8.9 (Afanas'ev and Stesmans, 2000), and MgO's barriers on GaN are 2.3 eV for holes and 0.1 for electrons, against a measured 1.2 and 2.8 (Supardan and colleagues, 2019)."], "quench_ps": 14.1, "partly_crystallised": false, "density_g_cm3": 4.669, "optical_permittivity_zz": 3.258, "gap_ev": {"r2scan": 2.421, "hse06": 3.604, "dielectric_dependent_pbe0": 4.916, "dielectric_dependent_pbe0_with_vibrations": 4.709}, "cations": {"Ga": {"anions_around": 4.227, "median_bond_angstrom": 1.865}, "Zn": {"anions_around": 3.727, "median_bond_angstrom": 1.965}}, "largest_force_left_ev_angstrom": 0.04, "structure_from_learned_potential": {"lattice_angstrom": [[12.144, 0.0, 0.0], [0.0, 12.144, 0.0], [0.0, 0.0, 12.144]], "sites_fractional": [["Ga", 0.9024, 0.9776, 0.9015], ["Ga", 0.3873, 0.635, 0.5624], ["O", 0.3352, 0.5033, 0.2414], ["O", 0.9928, 0.7447, 0.2589], ["O", 0.2759, 0.9832, 0.7949], ["O", 0.7704, 0.6261, 0.2605], ["Zn", 0.1403, 0.8413, 0.9414], ["Ga", 0.791, 0.215, 0.9658], ["Ga", 0.1007, 0.5974, 0.0018], ["O", 0.6585, 0.1364, 0.6806], ["O", 0.279, 0.3836, 0.7376], ["Ga", 0.9898, 0.1106, 0.1253], ["O", 0.2336, 0.6142, 0.0669], ["Zn", 0.8695, 0.7016, 0.1643], ["O", 0.442, 0.4147, 0.9254], ["O", 0.0056, 0.3484, 0.4853], ["Ga", 0.3112, 0.5312, 0.3842], ["O", 0.7521, 0.2967, 0.8423], ["Ga", 0.5651, 0.4326, 0.4906], ["O", 0.0091, 0.9989, 0.2406], ["O", 0.8944, 0.7948, 0.6014], ["O", 0.6884, 0.2664, 0.2555], ["O", 0.0732, 0.6791, 0.5494], ["Ga", 0.4116, 0.3518, 0.0609], ["O", 0.0891, 0.1405, 0.0101], ["O", 0.0599, 0.4841, 0.0929], ["O", 0.6572, 0.9054, 0.0618], ["Zn", 0.5067, 0.8565, 0.2302], ["Ga", 0.3457, 0.7094, 0.0611], ["O", 0.8887, 0.0137, 0.0498], ["O", 0.8919, 0.586, 0.4623], ["Zn", 0.9872, 0.3801, 0.0035], ["Ga", 0.1492, 0.4071, 0.7931], ["O", 0.5796, 0.2816, 0.4721], ["O", 0.6677, 0.8975, 0.6334], ["Ga", 0.6758, 0.1967, 0.3881], ["Zn", 0.8271, 0.312, 0.1803], ["Ga", 0.6926, 0.8002, 0.9677], ["Ga", 0.4633, 0.0357, 0.4329], ["Zn", 0.0366, 0.1726, 0.8575], ["O", 0.051, 0.4669, 0.6757], ["O", 0.2632, 0.3296, 0.0824], ["Ga", 0.9812, 0.1221, 0.6046], ["Ga", 0.4797, 0.547, 0.1954], ["O", 0.8166, 0.8553, 0.8758], ["Ga", 0.2474, 0.6457, 0.7916], ["Ga", 0.5737, 0.0099, 0.6785], ["Ga", 0.8042, 0.5149, 0.3567], ["O", 0.1603, 0.8821, 0.0993], ["Ga", 0.38, 0.3198, 0.8241], ["O", 0.781, 0.0335, 0.2495], ["Zn", 0.111, 0.9495, 0.47], ["O", 0.0221, 0.0795, 0.4657], ["O", 0.0425, 0.9438, 0.859], ["Ga", 0.9097, 0.0637, 0.3484], ["O", 0.3331, 0.8399, 0.9801], ["O", 0.9448, 0.6765, 0.7736], ["O", 0.3189, 0.1946, 0.9052], ["O", 0.6414, 0.5226, 0.8559], ["O", 0.5209, 0.4114, 0.1505], ["O", 0.0888, 0.1256, 0.7129], ["Ga", 0.8143, 0.6736, 0.5563], ["O", 0.4281, 0.5053, 0.4844], ["Ga", 0.7426, 0.4313, 0.9215], ["Ga", 0.0806, 0.8677, 0.2258], ["Zn", 0.4486, 0.8388, 0.865], ["Ga", 0.9322, 0.2875, 0.3753], ["Ga", 0.6794, 0.5098, 0.7056], ["O", 0.7985, 0.6977, 0.0217], ["O", 0.6506, 0.8285, 0.2807], ["Zn", 0.0088, 0.6877, 0.404], ["Ga", 0.3075, 0.9318, 0.1063], ["O", 0.9576, 0.1947, 0.2569], ["O", 0.4724, 0.6227, 0.0605], ["O", 0.6878, 0.1486, 0.051], ["O", 0.1565, 0.7665, 0.7862], ["O", 0.9009, 0.2449, 0.6574], ["O", 0.1735, 0.8664, 0.3539], ["Ga", 0.7089, 0.9448, 0.3498], ["O", 0.8244, 0.1866, 0.4275], ["O", 0.4459, 0.2126, 0.7422], ["O", 0.0495, 0.329, 0.8666], ["Zn", 0.2101, 0.4679, 0.1485], ["Ga", 0.79, 0.175, 0.7343], ["Ga", 0.9419, 0.5274, 0.7787], ["Zn", 0.5364, 0.2266, 0.6151], ["O", 0.469, 0.0605, 0.5808], ["O", 0.8683, 0.0368, 0.6648], ["O", 0.8854, 0.4911, 0.9142], ["O", 0.4973, 0.9818, 0.807], ["Ga", 0.6518, 0.6841, 0.3388], ["O", 0.6167, 0.0542, 0.4019], ["O", 0.0955, 0.9055, 0.6203], ["Ga", 0.0412, 0.7684, 0.672], ["O", 0.2742, 0.0857, 0.1304], ["Ga", 0.6126, 0.2761, 0.1274], ["O", 0.6685, 0.5165, 0.422], ["O", 0.4734, 0.7292, 0.6333], ["Ga", 0.3161, 0.8063, 0.3508], ["O", 0.4743, 0.2154, 0.1015], ["O", 0.1788, 0.4892, 0.435], ["O", 0.6958, 0.7401, 0.4761], ["O", 0.0248, 0.7263, 0.9943], ["Ga", 0.8154, 0.924, 0.5853], ["O", 0.4019, 0.1376, 0.3438], ["Ga", 0.6128, 0.758, 0.6053], ["O", 0.2659, 0.5955, 0.6479], ["Ga", 0.5096, 0.5945, 0.9108], ["Ga", 0.2307, 0.1875, 0.0289], ["O", 0.3126, 0.6808, 0.4338], ["O", 0.4333, 0.8923, 0.3882], ["Ga", 0.3805, 0.0871, 0.803], ["O", 0.8333, 0.4741, 0.6792], ["O", 0.8341, 0.945, 0.4354], ["O", 0.5815, 0.4237, 0.6413], ["O", 0.577, 0.7412, 0.8923], ["O", 0.4498, 0.9769, 0.1495], ["O", 0.7214, 0.3642, 0.0533], ["O", 0.3483, 0.7908, 0.1982], ["O", 0.8674, 0.122, 0.8614], ["O", 0.8807, 0.4064, 0.294], ["Ga", 0.1398, 0.9842, 0.7424], ["Ga", 0.9315, 0.3813, 0.6054], ["O", 0.1406, 0.5484, 0.8591], ["Ga", 0.4102, 0.115, 0.1993], ["Ga", 0.7423, 0.0163, 0.1056], ["O", 0.3802, 0.6597, 0.8578], ["O", 0.9093, 0.2507, 0.0561], ["Ga", 0.8997, 0.7286, 0.9099], ["O", 0.7097, 0.6533, 0.6678], ["Ga", 0.1442, 0.5463, 0.5658], ["O", 0.5149, 0.6494, 0.2943]]}, "structure_after_r2scan": {"lattice_angstrom": [[12.139, -0.182, 0.231], [-0.182, 12.17, -0.032], [0.231, -0.032, 12.091]], "sites_fractional": [["Ga", 0.9001, 0.9777, 0.9006], ["Ga", 0.3882, 0.6351, 0.5587], ["O", 0.3341, 0.5059, 0.2354], ["O", 0.9972, 0.7402, 0.2558], ["O", 0.2684, 0.9888, 0.8117], ["O", 0.7727, 0.6273, 0.2585], ["Zn", 0.142, 0.8442, 0.9382], ["Ga", 0.7888, 0.2125, 0.9687], ["Ga", 0.0984, 0.5993, 0.003], ["O", 0.6622, 0.1345, 0.677], ["O", 0.2787, 0.3773, 0.736], ["Ga", 0.9847, 0.1082, 0.1274], ["O", 0.229, 0.6182, 0.069], ["Zn", 0.8772, 0.6988, 0.1584], ["O", 0.4358, 0.4204, 0.9246], ["O", 0.0025, 0.3575, 0.4778], ["Ga", 0.3139, 0.5315, 0.3804], ["O", 0.7509, 0.2897, 0.8429], ["Ga", 0.5608, 0.432, 0.4918], ["O", 0.0049, 0.9936, 0.2393], ["O", 0.8988, 0.7986, 0.5986], ["O", 0.6818, 0.2689, 0.2556], ["O", 0.0752, 0.679, 0.5485], ["Ga", 0.4094, 0.3531, 0.062], ["O", 0.0877, 0.1378, 0.0119], ["O", 0.0554, 0.4846, 0.0941], ["O", 0.6527, 0.8972, 0.0693], ["Zn", 0.5123, 0.8648, 0.2235], ["Ga", 0.3468, 0.7099, 0.0643], ["O", 0.8846, 0.0111, 0.0505], ["O", 0.8936, 0.5878, 0.4586], ["Zn", 0.9844, 0.3801, 0.0036], ["Ga", 0.1491, 0.411, 0.7909], ["O", 0.5815, 0.2823, 0.4759], ["O", 0.668, 0.8967, 0.6354], ["Ga", 0.6763, 0.1979, 0.3884], ["Zn", 0.819, 0.3206, 0.1772], ["Ga", 0.6911, 0.7942, 0.9707], ["Ga", 0.4607, 0.0394, 0.4356], ["Zn", 0.0404, 0.1727, 0.8607], ["O", 0.0503, 0.4664, 0.6757], ["O", 0.2603, 0.3292, 0.0894], ["Ga", 0.9868, 0.1216, 0.6083], ["Ga", 0.4818, 0.5478, 0.191], ["O", 0.815, 0.8533, 0.877], ["Ga", 0.2499, 0.6488, 0.7898], ["Ga", 0.5727, 0.0089, 0.6753], ["Ga", 0.8043, 0.5179, 0.3553], ["O", 0.1644, 0.881, 0.0956], ["Ga", 0.3769, 0.3201, 0.8243], ["O", 0.78, 0.0385, 0.2509], ["Zn", 0.1102, 0.9499, 0.4682], ["O", 0.0235, 0.0776, 0.4676], ["O", 0.0379, 0.9368, 0.8563], ["Ga", 0.9127, 0.0662, 0.3514], ["O", 0.3432, 0.8377, 0.9804], ["O", 0.9466, 0.678, 0.7721], ["O", 0.3199, 0.1961, 0.9119], ["O", 0.6416, 0.5172, 0.8557], ["O", 0.5221, 0.4131, 0.1449], ["O", 0.0925, 0.1249, 0.7143], ["Ga", 0.8174, 0.6781, 0.5511], ["O", 0.4261, 0.504, 0.4816], ["Ga", 0.7407, 0.4266, 0.9168], ["Ga", 0.0815, 0.8675, 0.224], ["Zn", 0.4563, 0.8295, 0.8602], ["Ga", 0.9324, 0.2928, 0.3683], ["Ga", 0.6789, 0.509, 0.7033], ["O", 0.7961, 0.6953, 0.0219], ["O", 0.647, 0.8317, 0.2868], ["Zn", 0.018, 0.684, 0.4001], ["Ga", 0.3121, 0.9321, 0.1032], ["O", 0.9716, 0.1928, 0.2602], ["O", 0.4701, 0.6223, 0.0577], ["O", 0.6823, 0.1427, 0.0544], ["O", 0.1606, 0.7675, 0.7849], ["O", 0.9073, 0.2434, 0.6592], ["O", 0.1711, 0.8631, 0.3524], ["Ga", 0.7077, 0.9482, 0.3546], ["O", 0.8239, 0.1911, 0.4248], ["O", 0.451, 0.2126, 0.7497], ["O", 0.0516, 0.3278, 0.8686], ["Zn", 0.2059, 0.4702, 0.1464], ["Ga", 0.7919, 0.1708, 0.7362], ["Ga", 0.9394, 0.529, 0.7755], ["Zn", 0.5419, 0.2274, 0.6205], ["O", 0.4664, 0.0591, 0.5851], ["O", 0.8706, 0.0349, 0.6695], ["O", 0.8848, 0.4874, 0.9122], ["O", 0.4944, 0.9786, 0.8064], ["Ga", 0.6533, 0.6861, 0.3371], ["O", 0.6151, 0.0562, 0.4058], ["O", 0.1045, 0.906, 0.6201], ["Ga", 0.045, 0.7698, 0.6708], ["O", 0.2713, 0.0837, 0.1347], ["Ga", 0.6074, 0.2738, 0.1285], ["O", 0.6684, 0.517, 0.4245], ["O", 0.4732, 0.731, 0.6296], ["Ga", 0.315, 0.8074, 0.3508], ["O", 0.4686, 0.2173, 0.1002], ["O", 0.1768, 0.4935, 0.43], ["O", 0.7001, 0.7406, 0.4745], ["O", 0.0209, 0.7252, 0.9966], ["Ga", 0.8174, 0.9238, 0.5871], ["O", 0.4046, 0.1424, 0.3477], ["Ga", 0.6159, 0.7552, 0.6069], ["O", 0.2644, 0.5936, 0.6463], ["Ga", 0.5057, 0.5874, 0.9081], ["Ga", 0.2282, 0.1865, 0.0366], ["O", 0.3166, 0.681, 0.4319], ["O", 0.4281, 0.8992, 0.3864], ["Ga", 0.3828, 0.0858, 0.8118], ["O", 0.8312, 0.471, 0.6791], ["O", 0.8317, 0.9501, 0.437], ["O", 0.5733, 0.4272, 0.6435], ["O", 0.5812, 0.735, 0.8891], ["O", 0.4506, 0.9838, 0.1494], ["O", 0.7194, 0.3601, 0.0506], ["O", 0.352, 0.793, 0.1984], ["O", 0.8673, 0.121, 0.8636], ["O", 0.879, 0.409, 0.2896], ["Ga", 0.1414, 0.9856, 0.7439], ["Ga", 0.9307, 0.3798, 0.6039], ["O", 0.142, 0.5501, 0.8594], ["Ga", 0.4047, 0.1174, 0.203], ["Ga", 0.7376, 0.0135, 0.1094], ["O", 0.3839, 0.6576, 0.8507], ["O", 0.9049, 0.2487, 0.0605], ["Ga", 0.9004, 0.7311, 0.9095], ["O", 0.7108, 0.6525, 0.6655], ["Ga", 0.1434, 0.5479, 0.5636], ["O", 0.5183, 0.6448, 0.294]]}, "run_times": ["r²SCAN and HSE06 on the channel's crystal in our DFT code (4 atoms): 11 s on 16 vCPUs (Intel Xeon).", "melt, quench and vibrations of the glass with PET-MAD, 6 runs (132 atoms): 1,485 to 2,927 s each on 4 vCPUs (AMD EPYC, Intel Xeon).", "r²SCAN relaxation of the glass in our DFT code, 6 runs (132 atoms): 307 to 552 s each on 16 vCPUs (Intel Xeon).", "levels of the glass in our DFT code, once with HSE06 and twice with dielectric-dependent PBE0, 6 runs (132 atoms): 483 to 1,425 s each on 16 vCPUs (AMD EPYC, Intel Xeon).", "melt and quench of the insulator on the channel with PET-MAD, 10 runs (309 atoms): 1,252 to 4,178 s each on 16 vCPUs (AMD EPYC, Intel Xeon).", "r²SCAN relaxation of the stack in our DFT code, 10 runs (399 atoms): 304 to 793 s each on 16 vCPUs (AMD EPYC, Intel Xeon)."]}